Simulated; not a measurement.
{"subject": "A step of wet etching: the Si–O bond of Si(OH)₃–OSi(OSiH₃)₃, attacked in water by F⁻, with 3 further water molecules", "context": "The cluster is a free molecule that stands for one site of SiO₂, with no lattice to hold it. The etchant is met in ammonium fluoride and buffered HF. Clusters and etchants are crossed systematically, so this needn't be a workable etch, and one step's rate isn't a film's etch rate.", "cluster_smiles": "O[Si:1](O)(O)[O:2][Si](O[SiH3])(O[SiH3])O[SiH3]", "etchant_smiles": "[F-:3]", "numbered_atoms": "1 is the centre, 2 leaves it, and 3 or an atom like it attacks. Protons on N, O, S and halogens are free to move, so the names are of the starting forms.", "total_charge": -1, "method": {"search": "A learned potential (OrbMol-v2), with a correction for the solvent that we fitted to DFT, searched at random for the complexes, intermediates and saddles, with protons passing directly or by way of the other molecules. It kept only paths on which the named etchant breaks the named bond, though a water may bind the centre too, and which leave the cluster's other bonds whole. So an attack by another of the molecules, on another bond or on a capping group may be faster. Most of that search ran on a quicker network that we taught to copy the potential, which then refined the lowest. All structures are closed shells, so no path by way of radicals, or of the solid's own electrons and holes, was searched.", "structures_and_vibrations": "B3LYP-D4 in PySCF, in a C-PCM continuum of water with SMD's radii (but at least 2 Å for metals), then converged the lowest candidates, followed each saddle downhill to both its ends by relaxations in short steps, and gave the vibrations, by differences of its forces. Its basis is def2-SVP on H to F, and def2-TZVP on heavier atoms without the main groups' f functions, with diffuse functions on N, chalcogens and halogens. Every structure, vibration and energy here is from DFT or beyond. ", "energies": "Final energies are single points by PySCF, in the def2-TZVPD basis with density fitting, in SMD's continuum of water at 25 °C, with SMD18's radii for Br and I and at least 2 Å for each metal. Elements past Kr have def2's scalar-relativistic core potentials, and there is no other relativity, no spin–orbit coupling and no counterpoise correction. The second continuum is C-PCM, with 1.2 times the van der Waals radii (1.32 Å for H, and at least 2.4 Å for metals) and no surface tensions. The values in a vacuum are on the same structures. There most ions with two or more negative charges don't bind their last electrons, which only the basis holds in. CCSD(T) is a composite estimate of its basis limit in a vacuum, with ωB97M-V's solvation energy added: Hartree–Fock in quadruple zeta, MP2's correlation extrapolated from triple and quadruple zeta (both by PySCF), and Psi4's DLPNO-CCSD(T) less its local MP2 in triple zeta, with its normal cut-offs, but for a tight one on pairs and looser ones on triples. The bases are jun-cc-pV(n+d)Z for H, B to F and Al to Cl, cc-pwCVnZ for the d block, and aug-cc-pwCVnZ less its highest diffuse shell for the heavier p block, with core potentials from Cu on. The d block's outer cores and the heavier p block's d shells are correlated, and other cores are frozen. On 14 small reactions of ours, the local approximation was 0.014 eV (0.6% of their mean size) from canonical CCSD(T) on average, and at most 0.04 eV (3%), and bound every complex a little too weakly. ωB97M-V was repeated in def2-QZVPPD, as a check of the basis. Psi4 repeated ωB97M-V as a second code, with PCMSolver's IEF-PCM on the same spheres, in the median of five tilings. It began from PySCF's orbitals in a small basis, and took from PySCF SMD's surface tensions and any core potentials' integrals.", "charges_and_bond_orders": "Charges, Wiberg's bond orders (both in intrinsic atomic orbitals) and frontier levels are ωB97M-V's in SMD. Atoms are numbered by their lines in that point's own structure, and angles are in degrees.", "free_energies": "A free energy adds to each method's energy the zero-point and thermal terms of a rigid rotor and harmonic oscillator, with Grimme's free-rotor entropy for soft modes, at 1 mol/L. Each state is the lowest arrangement that was found for it, with no symmetry number or entropy of conformers, so values are for one bond. Changes of conformer and of hydrogen bonds, the moves of protons away from an intermediate's centre or within the reactants' and products' complexes, and a metal's uptake of water are all taken to be fast.", "barriers_and_rates": "The barrier is the largest rise in free energy along the path, from the separate reactants, their complex, or any intermediate that is reached before that rise's top. B3LYP-D4, with estimated thermal terms, judges which minima off the path are so reached. But where such a minimum seemed deep enough to raise the barrier, and its way in lay within about 30 kJ/mol of that top, ωB97M-V at 25 °C settles it for all methods. Every method's barrier is along the path that is lowest by ωB97M-V, which needn't be its own lowest. Rates are Eyring's, with no tunnelling or recrossing. The continuum is that of pure water at 25 °C at every temperature, which is a rough stand-in for a hot or concentrated bath, and its own entropy is counted in the energy. Bringing molecules together costs a gas's entropy here, so a barrier from the separate reactants probably grows too fast with temperature, by roughly 15 kJ/mol in 100 K, and these rates give no reliable activation energy."}, "known_errors": "These calculations missed their check against measurements, in every method. On 31 measured rates of molecules in water, ωB97M-V's barriers are 13 kJ/mol (17%) off on average, which is over a hundredfold in rate. It orders 49 of 53 clearly different pairs of molecules' rates rightly, but its differences are about as far off as the measured ones are large. Against 19 etch rates of Si, Ge and their compounds, each taken as one site's barrier, it's 27 kJ/mol (30%) off, and orders only 16 of 21 clear pairs rightly, so it doesn't predict selectivities. Its 22 activation energies are 30 kJ/mol (51%) too low on average. No molecule tested an oxidation, fluoride's attack on Si, or any bond of Si or Ge but Si–O, and nothing tested HfO₂, ZrO₂, a low-k film or any III–V compound but AlN. For Si–O bonds, ωB97M-V's barriers are 13 kJ/mol (19%) too high on average for four methylsiloxanes with H₃O⁺ and OH⁻, but 30 (30%) too low against six etch rates of silica. In our own tests, three new searches in place of the one, with an earlier and less thorough way of following them up, moved 102 barriers by 4 kJ/mol (6%) on average, 13 of them by over 10, and by at most 26. Converging and vibrating the structures again in a triple-zeta basis on every atom moved 21 smaller cases' barriers by 1.2 kJ/mol (1.4%) on average, and by at most 4. The forces leave out the grid's response. Adding it, on a finer grid, moved 34 structures' free energies by 0.3 kJ/mol on average (0.4% of a typical barrier), and by at most 3.", "separate_reactants": {"about": "The zero of every level is the cluster alone at 1 mol/L, and the etchant together with its waters at 1 mol/L, each in the continuum.", "cluster": {"centre": "Si2", "centre's_charge": 1.96, "centre's_neighbours": [{"atoms": "Si2–O5", "group": "O(Si), which leaves", "length_ang": 1.629, "bond_order": 0.7, "charge": -1.02, "hydrogen_bonds_accepted": 0}, {"atoms": "Si2–O1", "group": "OH", "length_ang": 1.63, "bond_order": 0.77, "charge": -0.9, "hydrogen_bonds_accepted": 0, "angle_from_the_leaving_atom": 112}, {"atoms": "Si2–O3", "group": "OH", "length_ang": 1.629, "bond_order": 0.77, "charge": -0.9, "hydrogen_bonds_accepted": 0, "angle_from_the_leaving_atom": 112}, {"atoms": "Si2–O4", "group": "OH", "length_ang": 1.637, "bond_order": 0.74, "charge": -0.9, "hydrogen_bonds_accepted": 0, "angle_from_the_leaving_atom": 103}], "highest_filled_eV": -11.056, "lowest_empty_eV": 0.584}, "etchant_with_its_waters": {"molecules": "F⁻ + 3 H₂O", "highest_filled_eV": -11.043, "imaginary_modes_counted_as_real_per_cm": ["44i"]}}, "mechanism": "associative: the centre takes a new group, and the bond breaks afterwards", "lowest_path_found": [{"point": "the reactants' complex", "molecules": "Si₅H₁₂O₇ + F⁻ + 3 H₂O", "free_energy_at_25_C_kJ_per_mol": {"ωB97M-V": 11.6, "PBE0-D3(BJ)": 5.4, "r²SCAN-D4": 0.1, "LC-ωPBE-D3(BJ)": 15.5, "ωB97M-V in C-PCM": 0.0}, "energy_without_thermal_terms_by_ωB97M-V_kJ_per_mol": -65.2, "centre": "Si2", "centre's_charge": 1.92, "centre's_neighbours": [{"atoms": "Si2–O5", "group": "O(Si), which leaves", "length_ang": 1.641, "bond_order": 0.69, "charge": -1.01, "hydrogen_bonds_accepted": 0}, {"atoms": "Si2–O1", "group": "OH", "length_ang": 1.63, "bond_order": 0.78, "charge": -0.95, "hydrogen_bonds_accepted": 0, "angle_from_the_leaving_atom": 107}, {"atoms": "Si2–O3", "group": "OH", "length_ang": 1.633, "bond_order": 0.75, "charge": -0.94, "hydrogen_bonds_accepted": 0, "angle_from_the_leaving_atom": 105}, {"atoms": "Si2–O4", "group": "OH", "length_ang": 1.63, "bond_order": 0.77, "charge": -0.95, "hydrogen_bonds_accepted": 0, "angle_from_the_leaving_atom": 107}]}, {"point": "saddle 1", "what": "Between the two ends of its descents, Si2–F13 forms.", "unstable_mode_per_cm": "158i", "that_mode_mostly_changes": ["Si2–F13"], "free_energy_at_25_C_kJ_per_mol": {"ωB97M-V": 24.5, "PBE0-D3(BJ)": 35.6, "r²SCAN-D4": 24.6, "LC-ωPBE-D3(BJ)": 35.8, "ωB97M-V in C-PCM": 30.2}, "energy_without_thermal_terms_by_ωB97M-V_kJ_per_mol": -62.1, "centre": "Si2", "centre's_charge": 1.9, "centre's_neighbours": [{"atoms": "Si2–O5", "group": "O(Si), which leaves", "length_ang": 1.654, "bond_order": 0.67, "charge": -1.02, "hydrogen_bonds_accepted": 0}, {"atoms": "Si2–O1", "group": "OH", "length_ang": 1.651, "bond_order": 0.74, "charge": -0.91, "hydrogen_bonds_accepted": 0, "angle_from_the_leaving_atom": 119}, {"atoms": "Si2–O3", "group": "OH", "length_ang": 1.667, "bond_order": 0.69, "charge": -0.96, "hydrogen_bonds_accepted": 0, "angle_from_the_leaving_atom": 101}, {"atoms": "Si2–O4", "group": "OH", "length_ang": 1.67, "bond_order": 0.69, "charge": -0.89, "hydrogen_bonds_accepted": 1, "angle_from_the_leaving_atom": 114}, {"atoms": "Si2–F13", "group": "F", "length_ang": 2.155, "bond_order": 0.23, "charge": -0.65, "hydrogen_bonds_accepted": 1, "angle_from_the_leaving_atom": 82}]}, {"point": "intermediate 1", "what": "an adduct", "molecules": "Si₅H₁₂O₇F⁻ + 3 H₂O", "free_energy_at_25_C_kJ_per_mol": {"ωB97M-V": 12.1, "PBE0-D3(BJ)": 20.6, "r²SCAN-D4": 11.5, "LC-ωPBE-D3(BJ)": 23.1, "ωB97M-V in C-PCM": 2.1}, "energy_without_thermal_terms_by_ωB97M-V_kJ_per_mol": -74.8, "centre": "Si2", "centre's_charge": 1.9, "centre's_neighbours": [{"atoms": "Si2–O5", "group": "O(Si), which leaves", "length_ang": 1.733, "bond_order": 0.54, "charge": -1.03, "hydrogen_bonds_accepted": 0}, {"atoms": "Si2–O1", "group": "OH", "length_ang": 1.682, "bond_order": 0.68, "charge": -0.89, "hydrogen_bonds_accepted": 0, "angle_from_the_leaving_atom": 90}, {"atoms": "Si2–O3", "group": "OH", "length_ang": 1.687, "bond_order": 0.67, "charge": -0.89, "hydrogen_bonds_accepted": 1, "angle_from_the_leaving_atom": 91}, {"atoms": "Si2–O4", "group": "OH", "length_ang": 1.689, "bond_order": 0.67, "charge": -0.88, "hydrogen_bonds_accepted": 1, "angle_from_the_leaving_atom": 90}, {"atoms": "Si2–F13", "group": "F", "length_ang": 1.756, "bond_order": 0.47, "charge": -0.67, "hydrogen_bonds_accepted": 0, "angle_from_the_leaving_atom": 179}], "imaginary_modes_counted_as_real_per_cm": ["6i"]}, {"point": "saddle 2", "what": "Between the two ends of its descents, Si2–O5 breaks.", "unstable_mode_per_cm": "156i", "that_mode_mostly_changes": ["Si2–O5"], "free_energy_at_25_C_kJ_per_mol": {"ωB97M-V": 44.5, "PBE0-D3(BJ)": 45.9, "r²SCAN-D4": 36.6, "LC-ωPBE-D3(BJ)": 54.9, "ωB97M-V in C-PCM": 40.4}, "energy_without_thermal_terms_by_ωB97M-V_kJ_per_mol": -36.5, "centre": "Si2", "centre's_charge": 1.94, "centre's_neighbours": [{"atoms": "Si2–O5", "group": "O(Si), which leaves", "length_ang": 2.287, "bond_order": 0.23, "charge": -1.03, "hydrogen_bonds_accepted": 2}, {"atoms": "Si2–O1", "group": "OH", "length_ang": 1.645, "bond_order": 0.74, "charge": -0.92, "hydrogen_bonds_accepted": 0, "angle_from_the_leaving_atom": 86}, {"atoms": "Si2–O3", "group": "OH", "length_ang": 1.653, "bond_order": 0.73, "charge": -0.91, "hydrogen_bonds_accepted": 0, "angle_from_the_leaving_atom": 82}, {"atoms": "Si2–O4", "group": "OH", "length_ang": 1.639, "bond_order": 0.76, "charge": -0.93, "hydrogen_bonds_accepted": 0, "angle_from_the_leaving_atom": 85}, {"atoms": "Si2–F13", "group": "F", "length_ang": 1.651, "bond_order": 0.55, "charge": -0.63, "hydrogen_bonds_accepted": 0, "angle_from_the_leaving_atom": 176}], "other_imaginary_modes_counted_as_real_per_cm": ["7i"]}, {"point": "the products' complex", "molecules": "Si₄H₉O₄⁻ + SiH₃O₃F + 3 H₂O", "free_energy_at_25_C_kJ_per_mol": {"ωB97M-V": 35.1, "PBE0-D3(BJ)": 26.1, "r²SCAN-D4": 19.3, "LC-ωPBE-D3(BJ)": 44.4, "ωB97M-V in C-PCM": 26.7}, "energy_without_thermal_terms_by_ωB97M-V_kJ_per_mol": -49.7, "centre": "Si2", "centre's_charge": 1.98, "centre's_neighbours": [{"atoms": "Si2–O5", "group": "O(Si), which leaves", "length_ang": 3.516, "bond_order": 0, "charge": -1.05, "hydrogen_bonds_accepted": 2}, {"atoms": "Si2–O1", "group": "OH", "length_ang": 1.62, "bond_order": 0.79, "charge": -0.95, "hydrogen_bonds_accepted": 0}, {"atoms": "Si2–O3", "group": "OH", "length_ang": 1.612, "bond_order": 0.81, "charge": -0.97, "hydrogen_bonds_accepted": 0}, {"atoms": "Si2–O4", "group": "OH", "length_ang": 1.639, "bond_order": 0.73, "charge": -0.91, "hydrogen_bonds_accepted": 1}, {"atoms": "Si2–F13", "group": "F", "length_ang": 1.614, "bond_order": 0.61, "charge": -0.59, "hydrogen_bonds_accepted": 0}], "imaginary_modes_counted_as_real_per_cm": ["11i"]}], "barrier": {"at_25_C_kJ_per_mol": {"ωB97M-V": 44.5, "PBE0-D3(BJ)": 45.9, "r²SCAN-D4": 36.6, "LC-ωPBE-D3(BJ)": 54.9, "ωB97M-V in C-PCM": 40.4}, "range_over_the_methods_kJ_per_mol": 18.3, "that_range_as_percent_of_ωB97M-V's_barrier": 41, "by_ωB97M-V_it_runs": "from the separate reactants to saddle 2", "its_parts_by_ωB97M-V_kJ_per_mol": {"energy_in_a_vacuum": -120.7, "the_continuum": 84.2, "zero_point_energy": 18.0, "thermal_enthalpy": -5.8, "minus_T_times_entropy": 68.9}, "the_same_rise_by_the_structures'_B3LYP-D4_kJ_per_mol": 53.5, "the_same_rise_in_repeats_kJ_per_mol": {"ωB97M-V/def2-QZVPPD": 46.9, "ωB97M-V by Psi4": 45.1}}, "rates": [{"celsius": 25, "barrier_by_ωB97M-V_kJ_per_mol": 44.5, "log10_of_the_rate_per_second_with_1_mol_per_L_of_etchant": {"ωB97M-V": 5.0, "PBE0-D3(BJ)": 4.7, "r²SCAN-D4": 6.4, "LC-ωPBE-D3(BJ)": 3.2, "ωB97M-V in C-PCM": 5.7}, "log10_of_the_dilute_rate_constant_from_the_separate_reactants_by_ωB97M-V_L_per_mol_s": 5.0}, {"celsius": 80, "barrier_by_ωB97M-V_kJ_per_mol": 57.0, "log10_of_the_rate_per_second_with_1_mol_per_L_of_etchant": {"ωB97M-V": 4.4, "PBE0-D3(BJ)": 4.2, "r²SCAN-D4": 5.6, "LC-ωPBE-D3(BJ)": 2.9, "ωB97M-V in C-PCM": 5.0}}], "net_reaction": {"about": "That bond's reaction with the neutral reagent, between separate molecules in the continuum with no explicit water, each at 1 mol/L but for water, which is pure. Against eight measured equilibria, ωB97M-V's net reactions are 28 kJ/mol (109%) too favourable for the four in which HF replaces a borate's OH, and 6 (47%) off on average for the rest. Against the NBS tables (Wagman et al., J. Phys. Chem. Ref. Data 11, Suppl. 2, 1982), ωB97M-V in SMD hydrates a lone HF 14 kJ/mol (43%) too weakly, and a water 4 kJ/mol (16%) too strongly, which by itself makes the side with HF too high.", "smiles": "F + O[Si](O)(O)O[Si](O[SiH3])(O[SiH3])O[SiH3] >> O[Si](O)(O)F + O[Si](O[SiH3])(O[SiH3])O[SiH3]", "free_energy_at_25_C_kJ_per_mol": {"ωB97M-V": -29.6, "PBE0-D3(BJ)": -28.5, "r²SCAN-D4": -32.6, "LC-ωPBE-D3(BJ)": -25.2, "CCSD(T)": -31.5, "ωB97M-V in C-PCM": -28.4}, "energy_without_thermal_terms_by_ωB97M-V_kJ_per_mol": -10.3}, "starts_in_the_search": 8880, "series": ["Si(OH)₃ bound to another Si through O, in which what changes is the group that leaves", "Si(OH)₃–OSi(OSiH₃)₃ with each etchant"], "structures_ang": {"the separate cluster": ["O 2.499 -1.456 -1.945", "Si 1.397 -1.575 -0.750", "O 0.870 -3.108 -0.908", "O 1.993 -1.233 0.736", "O 0.191 -0.495 -0.931", "Si -0.558 0.722 -0.145", "O -1.749 1.291 -1.069", "Si -3.353 1.244 -1.456", "O 0.498 1.913 0.140", "Si 2.086 2.360 0.155", "O -1.168 0.174 1.251", "Si -1.183 -1.044 2.364", "H 2.962 -0.613 -2.066", "H 0.193 -3.432 -0.294", "H 2.724 -1.757 1.095", "H -3.588 0.164 -2.443", "H -4.153 0.990 -0.234", "H -3.715 2.553 -2.042", "H 2.843 1.537 -0.818", "H 2.160 3.789 -0.225", "H 2.641 2.169 1.515", "H -0.151 -0.790 3.395", "H -0.915 -2.336 1.688", "H -2.525 -1.067 2.987"], "the reactants' complex": ["O 0.674 -2.255 0.804", "Si -0.165 -0.958 0.285", "O 0.427 0.442 0.882", "O -1.766 -1.114 0.545", "O 0.051 -0.868 -1.339", "Si 0.423 0.295 -2.412", "O 1.980 0.714 -2.255", "Si 3.281 0.818 -1.248", "O 0.183 -0.271 -3.907", "Si -0.786 -0.114 -5.234", "O -0.529 1.590 -2.197", "Si -0.986 2.809 -1.184", "F -0.700 -0.979 4.413", "O 1.285 -2.260 3.398", "O -0.508 1.289 3.220", "O -2.536 -2.007 2.935", "H 0.934 -2.276 1.769", "H 0.063 0.795 1.742", "H -2.070 -1.477 1.425", "H 3.354 -0.387 -0.390", "H 4.492 0.907 -2.095", "H 3.169 2.031 -0.407", "H -2.193 -0.401 -4.866", "H -0.318 -1.088 -6.244", "H -0.684 1.263 -5.770", "H -1.640 3.846 -2.016", "H -1.947 2.299 -0.181", "H 0.199 3.385 -0.508", "H 0.543 -1.745 3.834", "H 2.090 -1.751 3.576", "H -1.401 1.656 3.142", "H -0.616 0.428 3.725", "H -1.834 -1.643 3.552", "H -2.468 -2.971 3.008"], "saddle 1": ["O 1.698 -2.573 -0.868", "Si 0.595 -1.389 -1.200", "O 0.897 -1.314 -2.838", "O -1.036 -1.742 -1.240", "O 0.930 0.169 -0.758", "Si 0.659 1.080 0.556", "O 1.684 0.758 1.770", "Si 2.354 -0.492 2.614", "O 0.951 2.622 0.116", "Si 0.479 3.746 -0.991", "O -0.892 1.030 1.044", "Si -1.937 0.139 1.955", "F 0.242 -1.577 0.917", "O -2.359 0.591 -2.089", "O -0.389 0.882 -4.010", "O -0.479 -3.616 2.391", "H 1.720 -2.796 0.074", "H 0.485 -0.552 -3.300", "H -1.401 -1.901 -0.355", "H 2.970 -1.490 1.713", "H 3.424 0.117 3.444", "H 1.371 -1.129 3.516", "H -0.994 3.915 -0.950", "H 0.881 3.318 -2.353", "H 1.143 5.024 -0.651", "H -3.021 1.065 2.366", "H -2.541 -0.957 1.163", "H -1.278 -0.399 3.164", "H -2.248 1.216 -1.356", "H -1.982 -0.254 -1.755", "H 0.132 1.680 -3.833", "H -1.122 0.906 -3.349", "H -0.207 -2.834 1.845", "H -0.728 -3.240 3.248"], "intermediate 1": ["O 1.293 -1.134 1.736", "Si -0.382 -1.244 1.634", "O -1.088 -2.392 0.620", "O -1.382 -0.243 2.556", "O -0.396 -0.072 0.358", "Si 0.744 0.454 -0.626", "O 1.597 -0.739 -1.339", "Si 2.652 -1.965 -1.035", "O 1.783 1.483 0.094", "Si 2.476 1.842 1.543", "O 0.016 1.287 -1.838", "Si 0.454 2.042 -3.243", "F -0.383 -2.416 2.941", "O -2.701 -1.683 -1.526", "O -3.111 1.481 1.355", "O -2.843 1.140 -1.379", "H 1.697 -1.720 2.389", "H -2.124 -1.920 -0.766", "H -1.647 -0.628 3.404", "H 1.950 -3.148 -0.490", "H 3.720 -1.531 -0.105", "H 3.265 -2.329 -2.336", "H 3.581 0.906 1.851", "H 3.033 3.212 1.419", "H 1.474 1.827 2.633", "H 1.052 1.061 -4.179", "H -0.773 2.623 -3.829", "H 1.438 3.113 -2.955", "H -2.779 -0.704 -1.482", "H -1.276 -3.235 1.057", "H -2.500 0.844 1.805", "H -3.996 1.247 1.672", "H -1.888 1.267 -1.531", "H -2.955 1.272 -0.407"], "saddle 2": ["O 1.096 -2.100 1.764", "Si -0.425 -1.685 2.232", "O -0.666 -0.264 3.041", "O -1.697 -2.415 1.499", "O -0.442 -0.284 0.424", "Si 0.781 0.560 -0.141", "O 2.055 -0.465 -0.371", "Si 3.530 -0.577 -1.108", "O 1.280 1.729 0.885", "Si 2.296 2.107 2.124", "O 0.454 1.305 -1.552", "Si -0.211 1.244 -3.056", "F -0.438 -2.617 3.595", "O -2.794 1.043 0.466", "O -3.985 -0.191 -1.662", "O -1.783 -1.896 -1.255", "H 1.466 -1.703 0.955", "H -1.930 0.548 0.474", "H -1.844 -2.265 0.540", "H 3.369 -0.437 -2.575", "H 4.092 -1.906 -0.781", "H 4.426 0.492 -0.606", "H 3.193 0.963 2.414", "H 3.103 3.288 1.739", "H 1.494 2.428 3.328", "H 0.138 -0.036 -3.718", "H -1.685 1.365 -2.963", "H 0.333 2.377 -3.840", "H -3.215 0.826 1.311", "H -0.763 0.502 2.457", "H -3.626 0.321 -0.894", "H -3.797 0.363 -2.436", "H -2.591 -1.389 -1.492", "H -1.212 -1.229 -0.798"], "the products' complex": ["O -2.313 -3.276 1.093", "Si -0.790 -2.899 1.496", "O -0.596 -1.644 2.490", "O 0.115 -2.743 0.139", "O -0.381 0.589 1.324", "Si 0.664 0.817 0.169", "O 1.681 -0.488 0.004", "Si 3.270 -0.660 -0.450", "O 1.639 2.121 0.334", "Si 2.232 3.311 1.299", "O -0.049 1.005 -1.314", "Si -0.135 2.213 -2.443", "F -0.279 -4.198 2.307", "O -2.961 0.869 0.812", "O -3.429 -1.485 -0.512", "O -1.158 -1.539 -2.131", "H -2.796 -2.625 0.500", "H -1.983 0.792 1.025", "H 0.792 -2.027 0.128", "H 3.509 0.044 -1.732", "H 3.514 -2.110 -0.609", "H 4.159 -0.104 0.596", "H 3.607 2.958 1.725", "H 2.264 4.573 0.524", "H 1.372 3.482 2.496", "H -0.666 3.452 -1.827", "H 1.207 2.482 -3.013", "H -1.050 1.744 -3.508", "H -3.404 0.917 1.671", "H -0.496 -0.713 2.051", "H -3.321 -0.627 -0.029", "H -2.717 -1.466 -1.194", "H -0.787 -0.653 -1.947", "H -0.713 -2.111 -1.473"]}, "run_times": ["search by a learned potential (OrbMol-v2) plus a model of solvation (34 atoms): 1,010 s on 32 vCPUs (AMD EPYC).", "convergence of saddles, with the descents to their ends, by B3LYP-D4 in C-PCM water, in PySCF, 2 runs (34 atoms): 1,741 to 2,110 s each on 16 vCPUs (AMD EPYC).", "relaxation of the lowest candidates by B3LYP-D4 in C-PCM water, in PySCF, 4 runs (24 to 34 atoms): 540 to 1,091 s each on 16 vCPUs (AMD EPYC).", "vibrations by B3LYP-D4 in C-PCM water, in PySCF, 11 runs (24 to 34 atoms): 475 to 1,218 s each on 32 vCPUs (AMD EPYC, Intel Xeon).", "search by a learned potential (OrbMol-v2) plus a model of solvation, 3 runs (10 to 24 atoms): 170 to 505 s each on 16 vCPUs (AMD EPYC, Intel Xeon).", "relaxation of the lowest candidates by B3LYP-D4 in C-PCM water, in PySCF, 3 runs (2 to 10 atoms): 12 to 149 s each on 4 vCPUs (AMD EPYC, Intel Xeon).", "vibrations by B3LYP-D4 in C-PCM water, in PySCF, 3 runs (2 to 10 atoms): 7 to 75 s each on 4 vCPUs (AMD EPYC, Intel Xeon).", "search by a learned potential (OrbMol-v2) plus a model of solvation, 2 runs (2 to 8 atoms): 11 to 142 s each on 4 vCPUs (AMD EPYC).", "relaxation of the lowest candidates by B3LYP-D4 in C-PCM water, in PySCF (18 atoms): 395 s on 8 vCPUs (AMD EPYC).", "vibrations by B3LYP-D4 in C-PCM water, in PySCF (18 atoms): 315 s on 16 vCPUs (AMD EPYC).", "def2-TZVPD single points in PySCF, in four functionals in SMD water, and in ωB97M-V also in C-PCM and a vacuum, 5 runs (34 atoms): 1,507 to 1,701 s each on 8 vCPUs (AMD EPYC, Intel Xeon).", "ωB97M-V/def2-QZVPPD single point in SMD water, in PySCF, 5 runs (34 atoms): 391 to 458 s each on 32 vCPUs (AMD EPYC, Intel Xeon).", "def2-TZVPD single points in PySCF, in four functionals in SMD water, and in ωB97M-V also in C-PCM and a vacuum, 5 runs (2 to 24 atoms): 11 to 1,009 s each on 4 vCPUs (AMD EPYC, Intel Xeon).", "ωB97M-V/def2-QZVPPD single point in SMD water, in PySCF (24 atoms): 209 s on 16 vCPUs (AMD EPYC).", "ωB97M-V/def2-QZVPPD single point in SMD water, in PySCF (10 atoms): 50 s on 4 vCPUs (AMD EPYC)."]}